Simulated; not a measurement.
{"formula": "FeNi5", "space_group": "C2/m", "property": "electric field gradients and quadrupole couplings", "method": {"name": "r²SCAN", "program": "our DFT code", "known_error": "In our tests on 74 crystals, none a known magnet or with a U, 83 quadrupole couplings lay typically 10% from the measured ones, but small ones can be far off, and in four salts with nearly degenerate d orbitals Fe's Mössbauer splittings were mostly 1.6 to 3 times too large."}, "notes": ["The gradients are for atoms at rest. Vzz is the tensor's principal value of largest size. A coupling is the size of eQVzz/h, for the isotope's tabulated quadrupole moment Q (Stone, IAEA, INDC(NDS)-0833, 2021). A site's number counts its element's sites in the structure's order.", "The gradients are those of the magnetic state, whose order, uneven filling of the orbitals or slight distortion can give a site a gradient or an asymmetry that the structure's symmetry forbids. Where it makes a site's atoms differ, the largest is given. An NQR line leaves out the hyperfine field of that order, which would split it.", "The remaining notes are on the crystal's structure and ground state.", "r²SCAN puts the magnetic metals Cr, Fe and Co too low in energy beside many of their compounds, so one that has been made can seem unstable, most of all where that element is among its competing phases.", "r²SCAN can give a metal moments that are too large, or that the real one lacks, and can choose the wrong order."], "caution": "Some of these results are doubtful; see the notes after them.", "values": {"sites": {"Fe": {"Vzz_1e21_V_per_m2": -2.9, "asymmetry": 0.38}, "Ni1": {"Vzz_1e21_V_per_m2": 1.2, "asymmetry": 0.7, "Vzz_axis": "at 34° to its shortest bond (to Ni)", "isotope": "61Ni", "quadrupole_coupling_size_MHz": 4.71, "highest_NQR_line_MHz": 2.54}, "Ni2": {"Vzz_1e21_V_per_m2": 0.81, "asymmetry": 0.93, "Vzz_axis": "along b (towards a neighbouring Ni)", "isotope": "61Ni", "quadrupole_coupling_size_MHz": 3.16, "highest_NQR_line_MHz": 1.79}, "Ni3": {"Vzz_1e21_V_per_m2": -0.93, "asymmetry": 0.65, "Vzz_axis": "at 41° to its shortest bond (to Ni)", "isotope": "61Ni", "quadrupole_coupling_size_MHz": 3.65, "highest_NQR_line_MHz": 1.95}}}, "structure": {"cell": {"a": 10.756, "b": 2.478, "c": 4.963, "beta": 103.4}, "sites": [["Fe", "2a", 0, 0, 0], ["Ni", "2c", 0, 0, 0.5], ["Ni", "4i", 0.3318, 0, 0.1668], ["Ni", "4i", 0.3347, 0, 0.6646]], "relaxed_in": "r²SCAN", "starting_structure": "a calculated one from the Alexandria database"}, "ground_state": {"method": "r²SCAN", "program": "our DFT code", "energy_above_hull_meV_per_atom": 41, "magnetic_order": "ferromagnetic"}, "notes_on_the_results": {"notes": ["By Löwdin's projections, Ni1's d orbitals hold 8.80 electrons, and dxy + dx²−y² − (dxz + dyz)/2 − dz² is +0.05, with z along the axis of Vzz; Ni2's d orbitals hold 8.81 electrons, and dxy + dx²−y² − (dxz + dyz)/2 − dz² is +0.02, with z along the axis of Vzz; Ni3's d orbitals hold 8.82 electrons, and dxy + dx²−y² − (dxz + dyz)/2 − dz² is −0.04, with z along the axis of Vzz. These counts move charge from anions to cations, so they compare only between sites with like neighbours, and to about 0.03 electron. A positive imbalance makes Vzz more positive, but uneven p orbitals, which aren't counted, often outweigh it.", "The gradient at Ni1, Ni2 and Ni3 is less sure than the known error says. In our repeats of gradients over 0.3 × 10²¹ V/m² that passed our other checks, our DFT code's and VASP's sizes differed by over a quarter at 17 of 48 sites of Ni and 12 of 44 of Ir, against 4% of all others.", "At Fe, a coarser mesh of k-points may change the gradient by up to a quarter, or by 0.04 × 10²¹ V/m² where it is small.", "Where the asymmetry is near 1, Vzz's sign and axis say little.", "The remaining notes are on the crystal's structure and ground state.", "Another structure of this formula, one from Alexandria in space group Cmmm, lies 38 meV per atom below the crystal."]}, "run_times": {"this_property": ["Our DFT code, r²SCAN single point with electric field gradients, 2 runs (6 atoms, spin-polarised): 67 s (3,000 k-points) and 2.5 min (6,171 k-points) on 16 vCPUs (AMD EPYC).", "Our DFT code, r²SCAN single point (6 atoms, 1,440 k-points, spin-polarised): 53 s on 16 vCPUs (AMD EPYC).", "Together these used 73 vCPU-minutes."]}}